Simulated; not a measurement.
{"formula": "Sr3Si2B6O16", "space_group": "P-1", "property": "refractive index and optical absorption", "method": {"name": "r²SCAN by independent particles, moved to HSE06's gap, without excitons, local fields, phonons or spin–orbit coupling", "program": "dft", "known_error": "In our tests on 54 crystals with direct gaps over 1.2 eV, it missed the refractive index measured below the gap by 3% on average, while Abbe numbers were about a quarter too high, and absorption near the edge was often only half the measured."}, "notes": ["The onsets share the error of HSE06's gap. In our tests on 19 crystals other than halides to which it gave over 6 eV, HSE06 missed the measured gap, mostly an edge of absorption, by 0.65 eV on average, and was usually too narrow.", "The remaining notes are on the crystal's structure and ground state.", "The gap in r²SCAN is typically 20 to 30% too narrow, by our tests."], "values": {"refractive_index_at_long_wavelengths": 1.65, "electronic_permittivity": 2.73, "refractive_index_at_589_nm": 1.66, "refractive_index_at_589_nm_by_polarisation": {"at 10° from b": 1.65, "at 30° from c": 1.67, "at 15° from a": 1.67}, "birefringence_at_long_wavelengths": 0.024, "birefringence_at_589_nm": 0.025, "abbe_number": 86, "onset_of_direct_absorption_at_1_per_μm_eV": 8.25, "onset_above_band_gap_eV": 0.59, "onset_of_direct_absorption_at_10_per_μm_eV": 8.86, "direct_absorption_at_589_nm_per_μm": 0, "efficiency_of_an_ideal_solar_cell_0.5_μm_thick_by_direct_absorption_percent": 0.0}, "structure": {"cell": {"a": 4.943, "b": 7.312, "c": 8.329, "alpha": 76.55, "beta": 77.62, "gamma": 89.26}, "sites": [["Sr", "1a", 0, 0, 0], ["Sr", "2i", 0.0981, 0.5931, 0.7495], ["Si", "2i", 0.2894, 0.1855, 0.5538], ["B", "2i", 0.2775, 0.7434, 0.3068], ["B", "2i", 0.4667, 0.0867, 0.246], ["B", "2i", 0.4659, 0.3121, 0.9624], ["O", "2i", 0.0243, 0.3008, 0.6222], ["O", "2i", 0.1903, 0.3229, 0.9865], ["O", "2i", 0.2757, 0.1775, 0.363], ["O", "2i", 0.2866, 0.9794, 0.6822], ["O", "2i", 0.3332, 0.9352, 0.2039], ["O", "2i", 0.3628, 0.6109, 0.1963], ["O", "2i", 0.403, 0.7723, 0.909], ["O", "2i", 0.4226, 0.7069, 0.4483]], "relaxed_in": "r²SCAN", "starting_structure": "a guess, made by putting other elements into another crystal's structure, and relaxing or resizing it with learned potentials"}, "ground_state": {"method": "r²SCAN", "program": "dft", "energy_above_hull_meV_per_atom": 0, "magnetic_order": "none"}, "notes_on_the_results": {"notes": ["Every transition is moved up by 1.15 eV, which makes the least direct gap 7.81 eV, as in HSE06. The band gap in HSE06 is 7.67 eV, and without phonons nothing is absorbed between the two.", "The transition across r²SCAN's least direct gap, at Γ, is weak: its Kane energy 2|p|²/m is 0.31 eV, as a mean over polarisations. The first transition at that point whose mean Kane energy is 1 eV or more lies 0.79 eV higher.", "Direct absorption that is under 1 per μm, but can still matter in a thick piece, begins at the least direct gap of 7.81 eV.", "Some polarisation reaches 1 per μm at 8.11 eV, and at 8.44 eV all of them do, a spread of 0.33 eV. The first polarisation lies at 36° from c and the last at 22° from b, 88° apart.", "Up to 15 eV, the mean ε₂, smoothed, has a peak of 3.0 at 11.9 eV."]}, "run_times": {"this_property": ["HSE06 single point with band energies (27 atoms, 24 k-points, bands at 7 k-points): 30 s on 16 vCPUs (AMD EPYC).", "r²SCAN single point with independent-particle optics, 2 runs (27 atoms, 60 k-points): 14 s (1 k-point for the optics, 68 empty bands) and 3.2 min (92 empty bands) on 16 vCPUs (AMD EPYC).", "Together these used 63 vCPU-minutes."]}}